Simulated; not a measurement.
{"formula": "BaMnIrP2", "space_group": "I-4m2", "property": "Bader charges", "method": {"name": "r²SCAN, with Bader's analysis of the density", "program": "our DFT code", "known_error": "In our tests on over 100 crystals, our DFT code's and VASP's mean charges of an element differed by 0.01 e in the median, and by about 0.3 e at most, in perchlorates, where our DFT code's match a calculation with all the electrons."}, "notes": ["A Bader charge is not an oxidation state: in a salt it's usually smaller, and in an alloy it also counts how the atoms share the space.", "Our own script averages the atoms' charges, and gives any maximum of the density on a bond between two like atoms of a non-metal or metalloid to those atoms.", "Electrons between the atoms, as in an electride, count as an atom's unless the density has a maximum there.", "The values leave out spin–orbit coupling.", "The remaining notes are on the crystal's structure and ground state.", "r²SCAN can give a metal moments that are too large, or that the real one lacks, and can choose the wrong order."], "values": {"mean_charges_e": {"Ba": 1.33, "Mn": 0.82, "Ir": -0.58, "P": -0.78}, "mean_basin_volumes_Å3": {"Ba": 25.7, "Mn": 11.2, "Ir": 20.6, "P": 21.1}}, "structure": {"cell": {"a": 3.975, "c": 12.633}, "sites": [["Ba", "2a", 0, 0, 0], ["Mn", "2c", 0, 0.5, 0.25], ["Ir", "2d", 0, 0.5, 0.75], ["P", "4e", 0, 0, 0.3493]], "relaxed_in": "r²SCAN", "starting_structure": "a calculated one from the Open Quantum Materials Database"}, "ground_state": {"method": "r²SCAN", "program": "our DFT code", "energy_above_hull_meV_per_atom": 70, "magnetic_order": "antiferromagnetic"}, "run_times": {"this_property": ["Our DFT code, r²SCAN single point with Bader charges (10 atoms, 504 k-points, spin-polarised): 54 s on 16 vCPUs (AMD EPYC)."]}}